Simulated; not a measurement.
{"formula": "Ba(OH)F", "space_group": "Pmn2_1", "property": "spin–orbit splittings at the band edges", "method": {"name": "r²SCAN with spin–orbit coupling", "program": "dft", "known_error": "In our tests on 11 semiconductors with no atom heavier than tellurium, r²SCAN's split-off energies were typically 5% under the measured ones (in Carrier and Wei, arXiv:cond-mat/0403409), while its gaps are usually too narrow, and its spin splittings have had only one test against measurement (Sakano et al., arXiv:1205.3005)."}, "notes": ["The bands, and so the gap, were made self-consistent with spin–orbit coupling, with no atom moved.", "Coordinates of k are in the reciprocal axes of the conventional cell.", "The remaining notes are on the crystal's structure and ground state.", "The gap in r²SCAN is typically 20 to 30% too narrow, by our tests."], "structure": {"cell": {"a": 4.163, "b": 6.197, "c": 5.419}, "sites": [["Ba", "2a", 0, 0.2475, 0], ["O", "2a", 0, 0.8551, 0.2094], ["H", "2a", 0, 0.7709, 0.0585], ["F", "2a", 0, 0.6171, 0.7575]], "relaxed_in": "r²SCAN", "starting_structure": "a calculated one, made by putting other elements into a structure from the Materials Project or the Crystallography Open Database and relaxing it with the learned potential PET-OMat"}, "values": {"r²SCAN_gap_without_the_coupling_eV": 4.97, "r²SCAN_gap_with_the_coupling_eV": 4.92, "valence_top_at": "zone-boundary point k = (0.5, 0, 0.5)", "conduction_bottom_at": "Γ", "valence_spin_splitting_meV": 0, "valence_spin_splitting_coefficient_α_eV_Å": "under 0.05", "conduction_spin_splitting_meV": 0, "conduction_spin_splitting_coefficient_α_eV_Å": "under 0.05"}, "ground_state": {"method": "r²SCAN", "program": "dft", "energy_above_hull_meV_per_atom": 60, "magnetic_order": "none"}, "notes_on_the_results": {"notes": ["Without the coupling, neither edge is a threefold level that lies clear of the other bands, so no split-off energy is given.", "Spins at the valence edge: the band's two branches lie within 1 meV of each other. Near the zone-boundary point k = (0.5, 0, 0.5) they have no splitting that is linear in k, or one with a coefficient under 0.05 eV Å. The fit gives about 0.024, which is too small to be resolved here.", "Spins at the conduction edge: the band's two branches lie within 1 meV of each other. Near Γ they have no splitting that is linear in k, or one with a coefficient under 0.05 eV Å. The fit gives about 0.016, which is too small to be resolved here."]}, "run_times": {"this_property": ["r²SCAN+SOC single point with band energies (8 atoms, 72 k-points, with a search for the band edges over many further k-points): 18 s on 16 vCPUs (Intel Xeon)."]}}